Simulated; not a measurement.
{"formula": "CrO3", "space_group": "C2/c", "property": "Bader charges", "method": {"name": "r²SCAN+rVV10, with Bader's analysis of the density", "program": "our DFT code", "known_error": "In our tests on over 100 crystals, our DFT code's and VASP's mean charges of an element differed by 0.01 e in the median, and by about 0.3 e at most, in perchlorates, where our DFT code's match a calculation with all the electrons."}, "notes": ["Sites are numbered by element in the order of the structure's list, and are given only where an element's atoms differ by 0.05 e or more.", "A Bader charge is not an oxidation state: in a salt it's usually smaller, and in an alloy it also counts how the atoms share the space.", "Our own script averages the atoms' charges, and gives any maximum of the density on a bond between two like atoms of a non-metal or metalloid to those atoms.", "The remaining notes are on the crystal's structure and ground state.", "In a chromate or an alkali metal's vanadate, the gap in r²SCAN+rVV10 can be too wide, as four were by 15 to 23% in our tests."], "values": {"mean_charges_e": {"Cr": 2.19, "O": -0.73}, "charges_of_unlike_sites_e": {"O1": -0.58, "O2": -0.95, "O3": -0.66}, "mean_basin_volumes_Å3": {"Cr": 7.2, "O": 16.4}}, "structure": {"cell": {"a": 9.706, "b": 8.708, "c": 5.738, "beta": 110.39}, "sites": [["Cr", "8f", 0.2136, 0.0931, 0.2355], ["O", "8f", 0.1159, 0.3985, 0.6631], ["O", "8f", 0.1492, 0.0043, 0.4509], ["O", "8f", 0.1515, 0.2612, 0.1923]], "relaxed_in": "r²SCAN+rVV10", "starting_structure": "a calculated one from the Alexandria database"}, "ground_state": {"method": "r²SCAN+rVV10", "program": "our DFT code", "energy_above_hull_meV_per_atom": 55, "magnetic_order": "none"}, "notes_on_the_results": {"notes": ["The remaining notes are on the crystal's structure and ground state.", "Another structure of this formula, one from the Materials Project in space group Ama2, lies 12 meV per atom below the crystal."]}, "run_times": {"this_property": ["Our DFT code, r²SCAN+rVV10 single point with Bader charges (16 atoms, 175 k-points): 14 s on 16 vCPUs (AMD EPYC)."]}}